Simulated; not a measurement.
{"formula": "LaMg2Co9", "space_group": "R-3m", "property": "magnetic moments under pressure", "method": {"name": "r²SCAN, from cells of slightly less and more volume with the shape and atoms relaxed, at 0 K", "program": "dft", "known_error": "In our tests of r²SCAN on three strongly magnetic metals, the net moment's fall with pressure was within 12% of the measured one in two of them, but three times too small in YFe₂, and in 29 crystals whose d ln m/d ln V was 1 or more, another meta-GGA found no magnetic order in half, and typically differed by a factor of two in the rest."}, "notes": ["The remaining notes are on the crystal's structure and ground state.", "r²SCAN puts the magnetic metals Cr, Fe and Co too low in energy beside many of their compounds, so one that has been made can seem unstable, most of all where that element is among its competing phases.", "r²SCAN can give a metal moments that are too large, or that the real one lacks, and can choose the wrong order."], "caution": "Some of these results are doubtful; see the notes after them.", "values": {"log_moment_slope_with_log_volume": 0.61, "hydrostatic_bulk_modulus_GPa": 117}, "structure": {"cell": {"a": 4.963, "c": 23.396}, "sites": [["La", "3a", 0, 0, 0], ["Mg", "6c", 0, 0, 0.146], ["Co", "3b", 0, 0, 0.5], ["Co", "6c", 0, 0, 0.3331], ["Co", "18h", 0.165, 0.835, 0.248]], "relaxed_in": "r²SCAN", "starting_structure": "a calculated one from the Alexandria database"}, "ground_state": {"method": "r²SCAN", "program": "dft", "energy_above_hull_meV_per_atom": 81, "magnetic_order": "ferromagnetic"}, "notes_on_the_results": {"notes": ["Those differ slightly, which adds to the error of any difference between the runs, and can by itself fail a check.", "With 2% less and more volume (steps of 0.02 in ln V), and the shape and atoms relaxed, in the same magnetic order, the pressure changes by +2.46 and −2.22 GPa, which is a bulk modulus of 117 GPa. Each 1% of volume changes a by 0.42% and c by 0.17%.", "The integral of the spin density's size, which is 1.54 μB per atom, changes by −1.19% when squeezed and by +1.24% when stretched, so d ln m/d ln V is 0.61. The net moment changes by −0.129 and +0.155 μB per formula unit.", "Its elastic constants didn't settle whether the structure is mechanically stable, and these results are for it with its symmetry kept."]}, "run_times": {"this_property": ["r²SCAN relaxation in a fixed cell, 3 runs (12 atoms, 500 k-points, spin-polarised): from 18 s to 51 s (both of those: 3 steps) on 16 vCPUs, summing to 94 s.", "r²SCAN relaxation in a fixed cell, 2 runs (12 atoms, 500 k-points, spin-polarised): 29 s (1 step) and 3.4 min (5 steps) on 16 vCPUs.", "Together these used 87 vCPU-minutes."]}}